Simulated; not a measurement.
{"formula": "Hf3ZrC2Sb2", "space_group": "P3m1", "property": "orbital make-up of the electronic states", "method": {"name": "r²SCAN, with Löwdin's projections of the states", "program": "our DFT code", "known_error": "In our tests on 61 crystals, our DFT code and VASP agreed within 0.05 eV on a centre and 1 point on a share nine times in ten, but another choice of orbitals often changes a share by 10 to 60% of itself, and typically moves a centre by 0.1 eV, or by 0.3 for an early metal's d and 0.7 for a metal's p."}, "notes": ["Our DFT code projects the states on free atoms' orbitals, made orthogonal by Löwdin's method, and our own script averages over energy, so counts and shares are approximate.", "A shell's centre is the mean energy of the middle 80% of its filled states, over all its element's atoms, and its marks are the means around their 10% and 90% points. Its count includes its share of the bonds, so a formally empty shell has one too.", "Energies are from the Fermi level, and states are counted down to −17 eV. A shell may have gaps between its marks, so its centre is a mean and needn't be a level. Weight in a distant band can pull a mark far out, and the centre too.", "Densities of states are of both spins, and are converged to about 5%, except beside narrow peaks and in dips. Those at the Fermi level are averaged over about 0.1 eV, so beside a steep edge they take in its tail.", "The rest of the states lies in shells that aren't named, such as most elements' outer s, or in no orbital, as between the atoms. Most metals' empty p shells aren't projected on, so their neighbours' counts and shares take in part of that weight.", "These states are calculated without spin–orbit coupling, which would split Hf 5d and Sb 5p."], "values": {"filled_shells": {"Hf 5d": {"electrons_per_atom": 3.0, "centre_eV": null, "lower_mark_eV": null, "upper_mark_eV": -0.5}, "Zr 4d": {"electrons_per_atom": 3.0, "centre_eV": -2.88, "lower_mark_eV": null, "upper_mark_eV": -0.5}, "C 2p": {"electrons_per_atom": 3.3, "centre_eV": -3.66, "lower_mark_eV": -5.4, "upper_mark_eV": -2.7}, "Sb 5s": {"electrons_per_atom": 1.5, "centre_eV": -9.99, "lower_mark_eV": -11.8, "upper_mark_eV": -6.0}, "Sb 5p": {"electrons_per_atom": 3.5, "centre_eV": -3.51, "lower_mark_eV": -6.4, "upper_mark_eV": -0.8}}, "states_at_the_fermi_level_per_eV_per_atom": 0.44, "mean_states_per_eV_per_atom_in_ranges_from_the_fermi_level": {"−1.5 to 0 eV": 0.36, "−0.3 to 0 eV": 0.52, "0 to 0.3 eV": 0.41, "0 to 1.5 eV": 0.4}, "shares_at_the_fermi_level_percent": {"Hf 5d": 42, "Sb 5p": 32, "Zr 4d": 16, "C 2p": 5, "Sb 5s": 1, "the rest": 4}, "states_at_the_fermi_level_per_eV_per_atom_of_its_element": {"Hf 5d": 0.5, "Zr 4d": 0.57, "C 2p": 0.093, "Sb 5s": 0.024, "Sb 5p": 0.56}}, "structure": {"cell": {"a": 3.429, "c": 13.759}, "sites": [["Hf", "1a", 0, 0, 0], ["Hf", "1a", 0, 0, 0.3238], ["Hf", "1b", "1/3", "2/3", 0.4971], ["Zr", "1b", "1/3", "2/3", 0.8244], ["C", "1c", "2/3", "1/3", 0.4103], ["C", "1c", "2/3", "1/3", 0.9158], ["Sb", "1a", 0, 0, 0.6593], ["Sb", "1b", "1/3", "2/3", 0.1621]], "relaxed_in": "r²SCAN", "starting_structure": "a calculated one from the Open Quantum Materials Database"}, "ground_state": {"method": "r²SCAN", "program": "our DFT code", "energy_above_hull_meV_per_atom": 56, "magnetic_order": "none"}, "notes_on_the_results": {"notes": ["Part of Hf 5d lies far down, among the s bands, which pull its lower mark down to −9.1 eV, and can pull its centre too, which comes out at −3.34 eV, so neither is given as a value.", "Part of Zr 4d lies far down, among the s bands, which pull its lower mark down to −8.0 eV, so that isn't given as a value.", "Within 1.5 eV of the Fermi level the density of states, per eV and atom and averaged over about 0.1 eV, is highest (0.57) at +1.40 eV. Within 1.5 eV of the Fermi level it is lowest (0.21) at −1.25 eV."]}, "run_times": {"this_property": ["Our DFT code, r²SCAN single point with density of states (8 atoms, 432 k-points, 2,420-point k-mesh for the density of states): 30 s on 16 vCPUs (AMD EPYC)."]}}